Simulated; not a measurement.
{"formula": "Fe(NH3)2PO4", "space_group": "P2_1/c", "property": "altermagnetism and spin splitting", "method": {"name": "r²SCAN+U (U = 2.5 eV on Fe)", "program": "dft", "known_error": "Its classing of a given order agreed with a second analysis for all 137 antiferromagnets in our tests, so it is as sure as the calculated order and structure."}, "notes": ["In the calculated order, spins are opposed in all of the Fe–Fe pairs at 4.71 Å and in none at 4.74 Å. The real crystal's pattern can be another.", "The remaining notes are on the crystal's structure and ground state.", "In our tests on oxides, the gap in r²SCAN with a U missed measured ones by 0.5 eV on average, and was about as often too wide as too narrow.", "r²SCAN+U can choose the wrong magnetic order, or give one to a crystal that really has none."], "values": {"is_altermagnet": false, "largest_spin_moment_within_a_sphere_μB": 4.03, "best_other_order_less_best_altermagnet_meV_per_magnetic_atom": -7.2}, "structure": {"cell": {"a": 6.386, "b": 10.148, "c": 9.637, "beta": 128.25}, "sites": [["Fe", "4e", 0.1656, 0.1581, 0.4115], ["P", "4e", 0.209, 0.6619, 0.9592], ["O", "4e", 0.0603, 0.7187, 0.3379], ["O", "4e", 0.126, 0.5353, 0.8468], ["O", "4e", 0.1469, 0.6501, 0.0899], ["O", "4e", 0.4879, 0.1819, 0.4261], ["N", "4e", 0.2336, 0.1439, 0.0126], ["N", "4e", 0.4171, 0.1034, 0.687], ["H", "4e", 0.1444, 0.0778, 0.9111], ["H", "4e", 0.156, 0.1358, 0.0781], ["H", "4e", 0.3261, 0.025, 0.6956], ["H", "4e", 0.4025, 0.5733, 0.7751], ["H", "4e", 0.4328, 0.127, 0.0995], ["H", "4e", 0.4441, 0.1761, 0.77]], "relaxed_in": "r²SCAN+U (U = 2.5 eV on Fe)", "starting_structure": "a calculated one from the Materials Project"}, "ground_state": {"method": "r²SCAN+U", "program": "dft", "energy_above_hull_meV_per_atom": 0, "magnetic_order": "antiferromagnetic"}, "notes_on_the_results": {"notes": ["It isn't an altermagnet, since a translation takes one spin's atoms to the other's, which makes the two spins' bands the same at every k-point. Of the orders that were searched, the best altermagnet lies 7.2 meV per Fe higher. That compares the best order of each sort on the structure and k-points of the search's rougher runs, and so leaves out what each gains by relaxing."]}}